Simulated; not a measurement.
{"formula": "Pa2AmO6", "space_group": "P-3m1", "property": "relaxed structure and formation energy", "method": {"name": "r²SCAN", "program": "dft", "known_error": "On compounds of Pa to Cm in our tests, with or without rVV10, it missed over 50 measured formation enthalpies by 0.07 to 0.08 eV per atom and 147 volumes by 2.2% on average."}, "notes": ["DFT took every step of the relaxation. No distortion of lower symmetry was looked for, except any that an order of spins or orbitals brings, so the crystal may be unstable against one.", "The values with spin–orbit coupling rest on a further run, with no atom moved and the spins started along c. All the others leave it out. With Pa to Cm we haven't tested the coupling's effect on the formation energy against measurement, and it can differ much between functionals and between programs.", "The hull is built from a list of measured and predicted phases of these elements, in the same method. Most of those were relaxed by a learned potential and then loosely by DFT, which in a few left the potential's cell as it was.", "In our tests the cohesive energies of Th to Cm missed by up to 1 eV per atom.", "The density takes Am's mass number as 243.", "The states at the Fermi level are averaged over about 0.1 eV.", "A label such as O1 counts that element's sites, in the structure's order.", "Our list of phases has no other structure of this formula, so none was compared.", "Nearly all the compounds of Am from which the hull is built are copies of like elements' compounds, so a missing competing phase is likelier than usual.", "Few compounds of Pa have been made, so a missing competing phase is likelier than usual.", "A partly filled 5f shell has several states in r²SCAN, and a calculation can end in one that is up to 0.1 eV per atom above the lowest, with another gap and another ranking of the magnetic orders. In our tests against measurement, r²SCAN bound trivalent americium too weakly, by about 0.8 eV for each Am atom, and tetravalent by 0.4. So it can make americium divalent where it really isn't.", "The moments on americium are the spins alone, without the orbital moment. In trivalent americium, the usual kind, the orbital moment cancels the spin, so americium may really have no moment.", "r²SCAN can give a metal moments that are too large, or that the real one lacks, and can choose the wrong order."], "caution": "Some of these results are doubtful; see the notes after them.", "structure": {"cell": {"a": 3.897, "c": 9.343}, "sites": [["Pa", "2d", "1/3", "2/3", 0.3316], ["Am", "1a", 0, 0, 0], ["O", "2c", 0, 0, 0.2693], ["O", "2d", "1/3", "2/3", 0.1028], ["O", "2d", "1/3", "2/3", 0.5823]], "relaxed_in": "r²SCAN", "before_relaxation": {"source": "a guess, made by putting other elements into another crystal's structure, with its cell estimated from like compounds, by learned potentials and a fit to DFT's volumes", "space_group": "P-3m1", "cell": {"a": 3.892, "c": 9.408}, "sites": [["Pa", "2d", "1/3", "2/3", 0.3326], ["Am", "1a", 0, 0, 0], ["O", "2c", 0, 0, 0.2674], ["O", "2d", "1/3", "2/3", 0.1012], ["O", "2d", "1/3", "2/3", 0.5811]]}}, "values": {"formation_energy_eV_per_atom": -3.814, "energy_above_hull_meV_per_atom": 6, "cohesive_energy_eV_per_atom": 7.38, "band_gap_eV": 0.0, "states_at_fermi_level_per_eV_per_atom": 0.5, "unenhanced_sommerfeld_coefficient_mJ_per_K2_per_mol_of_atoms": 1.17, "density_g_per_cm3": 10.83, "volume_Å3_per_atom": 13.65, "magnetic_order": "antiferromagnetic", "kind_of_order_is_decided_in_this_method": true, "net_moment_μB_per_formula_unit": 0.0, "formation_energy_with_spin_orbit_eV_per_atom": -3.841, "band_gap_with_spin_orbit_eV": 0.0, "states_at_fermi_level_with_spin_orbit_per_eV_per_atom": 0.82, "dimensions_of_bonding": 3, "is_polar": false, "nearest_neighbours_Å": {"Pa–O": 2.14, "Am–O": 2.45}, "neighbours": {"Pa": "8 O at 2.14 to 2.39 Å [PaO₈ cube]", "Am": "8 O (6 at 2.45 and 2 at 2.52 Å) [AmO₈ cube]", "O1": "3 Pa at 2.32 Å and 1 Am at 2.52 Å", "O2": "1 Pa at 2.14 Å and 3 Am at 2.45 Å", "O3": "4 Pa (1 at 2.34 and 3 at 2.39 Å)"}, "shortest_distances_of_other_pairs_Å": {"Pa–Am": 3.83, "Pa–Pa": 3.87, "Am–Am": 3.9}, "lowest_mixture_of_other_formulas": [{"formula": "Pa3AmO8", "space_group": "Pm-3m", "share_of_atoms": 0.667, "formation_energy_eV_per_atom": -3.837, "structure_is_by_analogy": true}, {"formula": "PaAmO4", "space_group": "R-3m", "share_of_atoms": 0.333, "formation_energy_eV_per_atom": -3.786, "structure_is_by_analogy": true}], "energy_above_that_mixture_meV_per_atom": 6}, "notes_on_the_results": {"notes": ["Through its 8 O, Pa shares edges with 9 Pa and 3 Am. Through its 8 O, Am shares edges with 6 Pa and 6 Am.", "The formation energy is relative to tetragonal Pa, distorted double hcp Am (antiferromagnetic in r²SCAN, unlike the real metal) and O₂ molecules.", "The relaxed crystal is itself among the listed phases, one built by analogy with a form of NdPa₂O₆.", "Protactinium and americium have no stable isotopes, so this crystal is radioactive.", "r²SCAN puts the filled 5f levels of protactinium and americium too high and the empty ones too low, which can close a gap. Such salts are usually insulators, so the real crystal may well have a gap.", "Spin–orbit coupling's change in the states at the Fermi level is so large that it may come from a sharp peak in the density of states, and is then unreliable."]}, "run_times": {"relaxation_and_ground_state": ["r²SCAN single point, 8 runs (9 atoms, spin-polarised): from 14 s to 1.8 min (both of those: 144 k-points, light settings) on 4 vCPUs, summing to 5.2 min.", "r²SCAN single point, 13 runs (spin-polarised): from 29 s (18 atoms, 144 k-points, light settings) to 2.3 min (18 atoms, 576 k-points) on 16 vCPUs, summing to 12 min.", "r²SCAN relaxation, 5 runs (spin-polarised): from 71 s (9 atoms, 400 k-points, 7 steps) to 2.9 min (9 atoms, 288 k-points, 12 steps) on 16 vCPUs, summing to 11 min.", "r²SCAN single point with band energies (18 atoms, 576 k-points, bands at 254 k-points, spin-polarised): 4.1 min on 16 vCPUs (Intel Xeon).", "r²SCAN single point with density of states (18 atoms, 135 k-points, 1,080-point k-mesh for the density of states, spin-polarised): 59 s on 16 vCPUs (AMD EPYC).", "r²SCAN+SOC single point with density of states (18 atoms, 135 k-points, 1,080-point k-mesh for the density of states): 31 min on 16 vCPUs (Intel Xeon).", "Together these used 16 vCPU-hours."]}}